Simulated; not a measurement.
{"formula": "BaSrCu2O4", "space_group": "Amm2", "property": "magnetic ordering temperature, exchange couplings and magnons", "method": {"name": "r²SCAN linear response, with a classical Monte Carlo", "program": "The DFT code and UppASD 6.0.2"}, "notes": ["The spins are turned slightly, with all the electrons free to relax, and the energy is mapped on E = −Σ J e·e over pairs of unit vectors, so a positive J favours parallel spins.", "The response leaves out the U with which the crystal was relaxed.", "The Curie–Weiss temperature is much rougher than an ordering temperature, and can have the wrong sign where couplings compete.", "A coupling's neighbours are the number of such pairs that an atom of its first site has, on average.", "With the same couplings, quantum spins S would have mean-field and Curie–Weiss temperatures (S + 1)/S times as large as these classical ones.", "An element's sites are numbered as they come in the structure.", "The remaining notes are on the crystal's structure and ground state.", "In our tests on ten oxides and oxychlorides of divalent Cu, the gap in r²SCAN with a U missed measured ones by 0.4 eV on average, and was from 1.0 too narrow to 0.4 too wide.", "r²SCAN+U can choose the wrong magnetic order, or give one to a crystal that really has none."], "caution": "Some of these results are doubtful; see the notes after them.", "values": {"neel_temperature_K": null, "mean_field_temperature_K": 479, "curie_weiss_temperature_K": -363, "model_keeps_the_order": true, "magnon_bandwidth_meV": 459, "mean_spins_with_what_they_induce_μB": {"Cu1": 0.61, "Cu2": 0.64}, "chief_couplings": [{"pair": "Cu1–Cu2", "distance_Å": 2.83, "neighbours": 2, "spins": "half opposed", "J_meV": 1.2}, {"pair": "Cu1–Cu2", "distance_Å": 6.29, "neighbours": 1, "spins": "parallel", "J_meV": -2.0}, {"pair": "Cu1–Cu2", "distance_Å": 6.29, "neighbours": 1, "spins": "opposed", "J_meV": -1.3}, {"pair": "Cu1–Cu2", "distance_Å": 6.81, "neighbours": 4, "spins": "half opposed", "J_meV": 0.02}, {"pair": "Cu1–Cu1", "distance_Å": 3.77, "neighbours": 2, "spins": "opposed", "J_meV": -0.29}, {"pair": "Cu1–Cu1", "distance_Å": 3.97, "neighbours": 2, "spins": "opposed", "J_meV": -53.9}, {"pair": "Cu1–Cu1", "distance_Å": 7.95, "neighbours": 2, "spins": "parallel", "J_meV": 8.2}, {"pair": "Cu2–Cu2", "distance_Å": 3.77, "neighbours": 2, "spins": "opposed", "J_meV": -0.27}, {"pair": "Cu2–Cu2", "distance_Å": 3.97, "neighbours": 2, "spins": "opposed", "J_meV": -51.7}, {"pair": "Cu2–Cu2", "distance_Å": 7.95, "neighbours": 2, "spins": "parallel", "J_meV": 6.5}]}, "structure": {"cell": {"a": 3.974, "b": 3.771, "c": 16.493}, "sites": [["Ba", "2a", 0, 0, 0], ["Sr", "2b", 0.5, 0, 0.3329], ["Cu", "2a", 0, 0, 0.7291], ["Cu", "2b", 0.5, 0, 0.6072], ["O", "2a", 0, 0, 0.6152], ["O", "2a", 0, 0, 0.8433], ["O", "2b", 0.5, 0, 0.489], ["O", "2b", 0.5, 0, 0.7234]], "relaxed_in": "r²SCAN+U (U = 3 eV on Cu)", "starting_structure": "a calculated one from the Open Quantum Materials Database"}, "ground_state": {"method": "r²SCAN+U", "program": "dft", "energy_above_hull_meV_per_atom": 21, "magnetic_order": "antiferromagnetic"}, "notes_on_the_results": {"notes": ["In this calculation it is an insulator.", "All of one atom's couplings add up to: Cu1 +124, Cu2 +117 meV. In such a sum each counts as positive where it favours this order. The model fades them out between 7 and 14 Å, and each sum is of the faded ones, though the chief couplings are given whole. In the model, parallel spins lie 107 meV per spin above this order, with the structure held.", "This order isn't quite stable in the model, but cooling it in UppASD finds nothing that is lower by a thousandth of its energy.", "In a classical Monte Carlo (UppASD) it orders at 24 K, against 479 K in mean field. Its couplings of over a twentieth of the strongest join the spins only into chains. The Monte Carlo's figure then rests on what little holds the order together, and on the shape of the sample that was simulated, so it isn't given as a value. Whether and where the real crystal orders would also depend on quantum fluctuations and on the anisotropy, which is left out.", "The magnons are from linear spin-wave theory without anisotropy, and long waves travel at 200 km/s in the fastest direction. The long waves' speed in the slowest direction couldn't be settled. But the long waves depend too much on distant couplings for that to be given as a value.", "The response is on a k-mesh of 96 points, with a smearing of 0.05 eV.", "On Cu, r²SCAN's magnons are probably too high, as Sr₂CuO₂Cl₂'s are by nearly half."]}, "run_times": {"this_property": ["r²SCAN single point (16 atoms, 72 k-points, spin-polarised, light settings): 29 s on 16 vCPUs (AMD EPYC).", "r²SCAN single point with exchange couplings (16 atoms, 96 k-points, spin-polarised): 3.4 min on 16 vCPUs (Intel Xeon).", "UppASD, classical Heisenberg Monte Carlo temperature scan with the model's ground state and spin waves (4 spins and 356 couplings per cell, supercells of some thousands of spins): 3.4 min on 2 vCPUs (AMD EPYC).", "Together these used 69 vCPU-minutes."]}}